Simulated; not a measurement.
{"formula": "NiPt", "space_group": "I4_1/amd", "property": "plasma frequency and Fermi velocity", "method": {"name": "r²SCAN", "program": "The DFT code and BoltzTraP2 26.3.1", "known_error": "In our tests on 28 metals, its plasma frequencies missed the measured ones by 13% in the median and were mostly too high, most of all in the magnets Fe and FeSn, at 1.7 and 2.6 times the measured."}, "notes": ["BoltzTraP2 interpolated the bands from 851 irreducible k-points. The sums over the Fermi surface are at 300 K, without spin–orbit coupling. The plasma frequency is Drude's, unscreened. All electrons are taken to have one mean free path λ, which isn't calculated. Correlations that make electrons heavier are left out.", "These are the figures of the magnetic order that is given, and can change much with that order.", "The remaining notes are on the crystal's structure and ground state.", "r²SCAN can give a metal moments that are too large, or that the real one lacks, and can choose the wrong order."], "caution": "The crystal's structure or ground state is in some doubt; see the notes after the results.", "structure": {"origin_choice": 2, "cell": {"a": 3.712, "c": 7.631}, "sites": [["Ni", "4a", 0, 0.75, 0.125], ["Pt", "4b", 0, 0.25, 0.375]], "relaxed_in": "r²SCAN", "starting_structure": "a calculated one from the Alexandria database"}, "values": {"plasma_frequency_eV": 5.67, "rms_fermi_velocity_1e5_m_per_s": 3.93, "resistivity_times_mean_free_path_1e-16_ohm_m2": 7.41, "lowest_plasma_frequency_eV": 5.62, "highest_plasma_frequency_eV": 5.7, "resistivity_times_mean_free_path_along_best_axis_1e-16_ohm_m2": 7.06, "resistivity_times_mean_free_path_along_worst_axis_1e-16_ohm_m2": 8.21, "spin_polarisation_of_current_percent": 19}, "ground_state": {"method": "r²SCAN", "program": "dft", "energy_above_hull_meV_per_atom": 39, "magnetic_order": "ferromagnetic"}, "notes_on_the_results": {"notes": ["The plasma frequency is 5.70 eV in the ab plane and 5.62 along c, with a root mean square of 5.67.", "The resistivity times λ is 7.06 × 10⁻¹⁶ Ω m² in the ab plane and 8.21 along c, with a harmonic mean of 7.41.", "The mean plasma frequency is 4.38 eV for the majority spin and 3.60 eV for the minority spin, which add in squares. In these sums the two spins have 0.17 and 0.88 states per eV and atom, with root-mean-square velocities of 7.64 and 2.72 × 10⁵ m/s. With one relaxation time, the current's spin polarisation is 19%, in favour of the majority spin.", "The remaining notes are on the crystal's structure and ground state.", "The crystal lies 39 meV per atom above another structure of this formula, one from the Materials Project in space group P4/mmm."]}, "run_times": {"this_property": ["r²SCAN single point with band energies, 5 runs (4 atoms, 3,888 k-points, spin-polarised): from 7 s (bands at 153 k-points) to 25 s (bands at 330 k-points) on 16 vCPUs, summing to 66 s.", "BoltzTraP2, band interpolation and Boltzmann transport, 3 runs (4 atoms): from 22 s (11 bands, 153 irreducible k-points) to 35 s (12 bands, 851 irreducible k-points) on 4 vCPUs, summing to 82 s.", "Together these used 23 vCPU-minutes."]}}